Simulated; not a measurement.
{"formula": "ScSiTe3", "space_group": "P-31m", "property": "point defect", "of": {"defect": "F on Te's site"}, "method": {"name": "r²SCAN+rVV10 supercell at one k-point, searched from several starting structures in PBEsol, corrected for its size, and set against HSE06's band edges", "program": "VASP 6.6.1, with our DFT code for the band edges and the permittivity, and pydefect 0.10.1 for the correction", "known_error": "Twenty donors' levels were 0.15 eV from measured ones on average, but the seven deeper than 0.1 eV were 0.4 off and the worst 1.4; formation energies were 0.5 eV off for Schottky and Frenkel pairs, nearly all in halides, and a like calculation of neutral oxygen vacancies was 0.8 eV off."}, "notes": ["Charges from +1 to −1 were calculated, in a supercell of 50 atoms whose images lie 10.0 Å apart. There, at one mean-value k-point, away from Γ, VASP relaxed twelve defect structures with PBEsol, and then, with r²SCAN+rVV10, the best at each charge that the defect held. A relaxation stops, often at its first step in the second functional, once it is predicted to gain under 4 meV more in the first or 8 meV in the second, and that gain is counted. One that runs out of steps may have up to 50 meV left. The size correction (after Kumagai and Oba) uses a static permittivity of 7.0 to 15.7 by axis.", "F₂ is taken as no richer than at 1000 K and 1 bar, and all else is at 0 K.", "Only the nearest neighbours are listed, so longer bonds may be left out.", "The remaining notes are on the crystal's structure and ground state.", "Without spin–orbit coupling, a narrow gap in r²SCAN+rVV10 of a compound of Sb, Te, Hg or Tl can be too wide as well as too narrow.", "With spin–orbit coupling a gap in r²SCAN+rVV10 is usually too narrow, so it needn't be nearer the real one than the gap without."], "values": {"host_band_gap_eV": 1.24, "stable_charges": [1, -1], "transition_levels": [{"charges": "+1/-1", "above_valence_band_eV": 0.96, "below_conduction_band_eV": 0.28}], "formation_energy_with_fermi_level_at_valence_band_top_eV": {"+1": 0.93, "-1": 2.85}, "formation_energy_with_fermi_level_in_mid_gap_eV": 1.55, "growth_for_these_energies": {"favours_the_defect": "most", "chemical_potentials_from_elements_at_0_K_eV": {"F": -4.53, "Te": -0.16}, "in_equilibrium_with": ["elemental Si", "solid ScF₃ from the Materials Project"]}}, "structure": {"cell": {"a": 7.023, "c": 7.161}, "sites": [["Sc", "2c", "1/3", "2/3", 0], ["Si", "2e", 0, 0, 0.1596], ["Te", "6k", 0.3433, 0, 0.2591]], "relaxed_in": "r²SCAN+rVV10", "starting_structure": "a guess, made by putting other elements into another crystal's structure, and relaxing or resizing it with learned potentials"}, "ground_state": {"method": "r²SCAN+rVV10", "program": "our DFT code", "energy_above_hull_meV_per_atom": 0, "magnetic_order": "none"}, "notes_on_the_results": {"notes": ["Aligned by the mean electrostatic potential, HSE06's valence-band top lies 0.22 eV below r²SCAN+rVV10's, and its conduction-band bottom 0.20 eV above r²SCAN+rVV10's, whose gap is 0.82 eV with the supercell's settings. These values leave out spin–orbit coupling, which narrows the ground state's gap by 0.24 eV. Unless it is said below, a deep level stays put while those edges move, so its depth changes by that edge's shift.", "The level (+1/−1) takes more than one electron at once (negative U), and there the charge 0 lies 0.23 eV higher by a hydrogen-like estimate.", "At a charge of +1, it has 2 Sc at 2.06 Å, where Te had 1 Si at 2.51 Å and 2 Sc at 2.96 Å (of which 1 Si is now 3.75 Å away), and lies 1.3 Å off the site, and one Si atom has moved 1.0 Å away from the defect's site. At a charge of −1, it has 2 Sc at 2.06 Å, where Te had 1 Si at 2.51 Å and 2 Sc at 2.96 Å (of which 1 Si is now 4.20 Å away), and lies 1.2 Å off the site, and one Si atom has moved 1.4 Å away from the defect's site."]}, "run_times": {"this_property": ["Our DFT code, r²SCAN single point, 2 runs (10 atoms): 10 s (150 k-points) and 14 s (4×4×4 k-mesh) on 4 vCPUs.", "Our DFT code, r²SCAN single point with band energies (10 atoms, 81 k-points, bands at 66 k-points): 8 s on 16 vCPUs (AMD EPYC).", "Our DFT code, r²SCAN single point with band energies, 4 runs (10 atoms): from 11 s (4×4×4 k-mesh, bands at 4 k-points) to 22 s (81 k-points, bands at 35 k-points) on 4 vCPUs, summing to 62 s.", "Our DFT code, HSE06 single point with band energies (10 atoms, 4×4×4 k-mesh, bands at 4 k-points): 1.7 min on 16 vCPUs (AMD EPYC).", "Our DFT code, r²SCAN DFPT Γ-point phonons, permittivity and Born charges with their ground state (10 atoms, 81 k-points, further k-points of its own for the field's response): 59 s on 16 vCPUs (AMD EPYC).", "pydefect, finite-size charge corrections, 10 runs: 3 s each on 4 vCPUs (AMD EPYC), summing to 30 s.", "Its runs, timed or not, include those on the perfect crystal, and any on an element, but not those behind its hull of competing phases."]}}